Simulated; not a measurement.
{"formula": "YFe3(BO3)4", "space_group": "P3_121", "property": "orbital make-up of the electronic states", "method": {"name": "r²SCAN+U (U = 2.5 eV on Fe), with Löwdin's projections of the states", "program": "our DFT code", "known_error": "In our tests on eleven compounds of Cr to Ni, VASP's U, which acts on other orbitals than our DFT code's, gave the d states 1 to 9 points more of the valence edge, in one made the lowest empty state another band's, and moved the d states' centre up by up to 0.4 eV and the anion's p down by up to 0.6 in the five where those were compared, while another choice of orbitals often changes a share by 10 to 60% of itself."}, "notes": ["Our DFT code projects the states on free atoms' orbitals, made orthogonal by Löwdin's method, and our own script averages over energy, so counts and shares are approximate.", "A shell's centre is the mean energy of the middle 80% of its filled states, over all its element's atoms, and its marks are the means around their 10% and 90% points. Its count includes its share of the bonds, so a formally empty shell has one too.", "What a shell has below the lowest energy that is counted, as in the 2s bands of N, O and F, is left out, so its count can be short.", "Energies are from the valence-band top, and states are counted down to −12 eV. A shell may have gaps between its marks, so its centre is a mean and needn't be a level. Weight in a distant band can pull a mark far out, and the centre too.", "The U lowers the filled states of the shell that it acts on and raises the empty ones, so these figures depend on its size.", "The shares of the highest filled and the lowest empty state are means over any states that are degenerate with them. Those within 0.3 eV can differ, since a flatter band nearby can outweigh that state.", "The rest of the states lies in shells that aren't named, such as most elements' outer s, or in no orbital, as between the atoms. Most metals' empty p shells aren't projected on, so their neighbours' counts and shares take in part of that weight.", "The d shell of Y is wide enough to take in part of the neighbours' states, so its weight in the filled states can be too high.", "The remaining notes are on the crystal's structure and ground state.", "In our tests on oxides, the gap in r²SCAN with a U missed measured ones by 0.5 eV on average, and was about as often too wide as too narrow.", "r²SCAN+U can choose the wrong magnetic order, or give one to a crystal that really has none."], "values": {"filled_shells": {"Y 4d": {"electrons_per_atom": 1.1, "centre_eV": -3.36, "lower_mark_eV": -6.2, "upper_mark_eV": -1.3}, "Fe 3d": {"electrons_per_atom": 5.6, "centre_eV": -5.83, "lower_mark_eV": -7.5, "upper_mark_eV": -2.0}, "B 2p": {"electrons_per_atom": 1.0, "centre_eV": -4.8, "lower_mark_eV": -6.8, "upper_mark_eV": -2.6}, "O 2p": {"electrons_per_atom": 5.0, "centre_eV": -3.15, "lower_mark_eV": -6.6, "upper_mark_eV": -0.8}}, "shares_within_0.3_eV_of_the_valence_band_top_percent": {"O 2p": 86, "Fe 3d": 10, "Y 4d": 1, "the rest": 3}, "shares_within_0.3_eV_of_the_conduction_band_bottom_percent": {"Fe 3d": 92, "O 2p": 6, "B 2p": 1, "the rest": 1}, "shares_of_the_highest_filled_state_percent": {"O 2p": 87, "Fe 3d": 10, "Y 4d": 1, "the rest": 2}, "shares_of_the_lowest_empty_state_percent": {"Fe 3d": 92, "O 2p": 4, "B 2p": 2, "Y 4d": 1, "the rest": 2}}, "structure": {"cell": {"a": 9.53, "c": 7.573}, "sites": [["Y", "3a", 0.3358, 0, "1/3"], ["Fe", "3a", 0.8834, 0, "1/3"], ["Fe", "6c", 0.2105, 0.6631, 0.9868], ["B", "3b", 0.3317, 0, "5/6"], ["B", "3b", 0.7787, 0, "5/6"], ["B", "6c", 0.1274, 0.6778, 0.4827], ["O", "3b", 0.1877, 0, "5/6"], ["O", "3b", 0.9224, 0, "5/6"], ["O", "6c", 0.0051, 0.5311, 0.853], ["O", "6c", 0.1232, 0.8177, 0.5108], ["O", "6c", 0.1452, 0.4747, 0.1561], ["O", "6c", 0.1473, 0.7856, 0.147], ["O", "6c", 0.2797, 0.6991, 0.4541]], "relaxed_in": "r²SCAN+U (U = 2.5 eV on Fe)", "starting_structure": "a calculated one from the Alexandria database"}, "ground_state": {"method": "r²SCAN+U", "program": "our DFT code", "energy_above_hull_meV_per_atom": 15, "magnetic_order": "antiferromagnetic"}, "run_times": {"this_property": ["Our DFT code, r²SCAN+U single point with density of states (120 atoms, 3×3×3 k-mesh, 196-point k-mesh for the density of states, spin-polarised): 20 min on 16 vCPUs (AMD EPYC)."]}}